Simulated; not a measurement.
{"formula": "Rb3CuF5", "space_group": "P4/mbm", "property": "magnetic ground state among collinear orders", "method": {"name": "r²SCAN+U (U = 3 eV on Cu)", "program": "dft", "known_error": "It can choose the wrong order, or give one to a crystal that really has none, and on three antiferromagnets of divalent Cu in our tests, r²SCAN with a U made the strongest coupling 1.3 to 1.9 times the measured one. Its competing phases and elements may have used any of our builds. Put on one zero, their energies agreed within 0.13 meV per atom in nine of ten, but about one magnetic run in fifty ended in another state."}, "notes": ["The moments are spins alone, and a site's is that within a sphere whose radius is about 0.4 of its atom's shortest bond.", "A label such as F2 counts that element's sites, in the structure's order.", "This is the lowest state found from nine collinear starts.", "In our tests on five chlorides and bromides, the gap in r²SCAN with a U was up to 1.5 eV too narrow. We have tested no fluoride, whose gap may be several eV too narrow."], "caution": "Some of these results are doubtful; see the notes after them.", "values": {"magnetic_order": "ferromagnetic", "kind_of_order_is_decided_in_this_method": false, "net_moment_μB_per_formula_unit": 1.0, "magnetisation_T": 0.068, "site_moments_μB": {"Cu": 0.75, "F2": 0.06}}, "structure": {"cell": {"a": 7.33, "c": 6.379}, "sites": [["Rb", "2a", 0, 0, 0], ["Rb", "4h", 0.1736, 0.6736, 0.5], ["Cu", "2d", 0, 0.5, 0], ["F", "2b", 0, 0, 0.5], ["F", "8k", 0.3705, 0.8705, 0.2038]], "relaxed_in": "r²SCAN+U (U = 3 eV on Cu)", "starting_structure": "a calculated one from the Alexandria database"}, "ground_state": {"method": "r²SCAN+U", "program": "dft", "energy_above_hull_meV_per_atom": 47}, "notes_on_the_results": {"notes": ["The lowest orders that were compared lie within 1 meV per magnetic atom of each other, so in this method the crystal would order only below about 10 K, if at all, unless other pairs of spins couple more strongly.", "The magnetic order is undecided, since the lowest states are too close to rank with confidence. One of them has opposed spins and no net moment, and the values are for another.", "The electrons with a U may settle in several states, and this is the lowest that a search found in this cell."]}}